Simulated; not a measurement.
{"formula": "Na2Ca3CeSe6", "space_group": "C2/m", "property": "Bader charges", "method": {"name": "r²SCAN+rVV10, with Bader's analysis of the density", "program": "our DFT code", "known_error": "In our tests on over 100 crystals, our DFT code's and VASP's mean charges of an element differed by 0.01 e in the median, and by about 0.3 e at most, in perchlorates, where our DFT code's match a calculation with all the electrons."}, "notes": ["A Bader charge is not an oxidation state: in a salt it's usually smaller, and in an alloy it also counts how the atoms share the space.", "Our own script averages the atoms' charges, and gives any maximum of the density on a bond between two like atoms of a non-metal or metalloid to those atoms.", "The remaining notes are on the crystal's structure and ground state.", "r²SCAN leaves the 4f electron of trivalent Ce at the Fermi level, which can make an insulator a metal. A partly filled 4f shell has several states in r²SCAN, and a calculation can end in one that is up to 0.1 eV per atom above the lowest."], "caution": "The crystal's structure or ground state is in some doubt; see the notes after the results.", "structure": {"cell": {"a": 7.241, "b": 12.525, "c": 7.197, "beta": 109.54}, "sites": [["Na", "4g", 0, 0.166, 0], ["Ca", "2c", 0, 0, 0.5], ["Ca", "4h", 0, 0.3302, 0.5], ["Ce", "2b", 0, 0.5, 0], ["Se", "4i", 0.2636, 0, 0.2473], ["Se", "8j", 0.244, 0.3395, 0.2505]], "relaxed_in": "r²SCAN+rVV10", "starting_structure": "a calculated one from the Alexandria database"}, "values": {"mean_charges_e": {"Na": 0.85, "Ca": 1.49, "Ce": 1.88, "Se": -1.34}, "mean_basin_volumes_Å3": {"Na": 9.3, "Ca": 13.8, "Ce": 19.6, "Se": 38.0}}, "ground_state": {"method": "r²SCAN+rVV10", "program": "our DFT code", "energy_above_hull_meV_per_atom": 11, "magnetic_order": "none"}, "notes_on_the_results": {"notes": ["The remaining notes are on the crystal's structure and ground state.", "At its size, the gap in r²SCAN+rVV10 is typically 20 to 40% too narrow, by our tests, and can be under half the real one.", "Its Ce comes out tetravalent, with no moment, which is doubtful in a compound without N, O, F or Cl: in our tests Ce was trivalent in all 30 such compounds that had a gap and a measured structure, though most of their formulas ask for that. So the real crystal, if it exists, may have moments on Ce, and then a narrower gap or none, whatever the method's usual error."]}, "run_times": {"this_property": ["Our DFT code, r²SCAN+rVV10 single point with Bader charges (12 atoms, 150 k-points): 31 s on 16 vCPUs (Intel Xeon)."]}}